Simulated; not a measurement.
{"formula": "BaDy2CuO5", "space_group": "Pnma", "property": "the electronic and static permittivities, Born charges and optical vibrations at Γ", "method": {"name": "the dielectric response, starting from the crystal as relaxed in PBEsol", "program": "our DFT code", "run_in": "PBEsol", "as_run": ["Our DFT code calculated the response to a field and the vibrations at Γ by perturbation theory in PBEsol, for the relaxed crystal, in its magnetic order and averaged over that order's domains."], "by_quantity": ["birefringence: PBEsol, of the electrons alone, at long wavelengths; in size", "refractive index: PBEsol, of the electrons alone, at long wavelengths"], "in_general": "Perturbation theory gives the electronic permittivity and, except in most magnets, the Born charges. Where it can't take the ground state's functional, another stands in. Harmonic vibrations give the ions' part. Against measurements, r²SCAN's electronic permittivity was typically 5% off (HSE06's 2%), at worst 31% high or 66% low, and the top frequency 3%. Across 120 crystals, r²SCAN's static permittivity was typically 4% off below 20, and 21% above. Our DFT code gives the electrons' response and force constants. A repeat uses VASP. Our own scripts take slopes where runs give only forces or Berry phases, impose symmetry and sum rules, find the modes, and apply Gonze and Lee's formulas.", "caveats": ["In our tests r²SCAN's ε∞ was 7% above measurement in GaAs, but 29% in Cu₂O, whose band edge has d states.", "Our PAW files hold the 4f electrons of Dy in the core, as those of a trivalent ion, so its 4f moments and levels are left out unless a method treats that shell by name."]}, "notes": ["Our DFT code calculated the response to a field and the vibrations at Γ by perturbation theory in PBEsol, for the relaxed crystal, in its magnetic order and averaged over that order's domains."], "caution": "Some of these results are doubtful; see the notes after them.", "structure": {"cell": {"a": 12.07, "b": 5.618, "c": 7.094}, "sites": [["Ba", "4c", 0.095, 0.25, 0.0687], ["Dy", "4c", 0.212, 0.25, 0.6143], ["Dy", "4c", 0.4254, 0.25, 0.8973], ["Cu", "4c", 0.3395, 0.25, 0.2843], ["O", "4c", 0.4003, 0.25, 0.5805], ["O", "8d", 0.0669, 0.5065, 0.665], ["O", "8d", 0.2273, 0.004, 0.3549]], "relaxed_in": "PBEsol", "starting_structure": "a measured one from the Crystallography Open Database"}, "values": {"electronic_permittivity": 7.18, "static_permittivity": 21.1, "refractive_index": 2.679, "birefringence": 0.653, "lowest_optical_vibration_at_Γ_in_cm⁻¹": 61, "highest_vibration_at_Γ_without_the_longitudinal_shift_in_cm⁻¹": 595, "highest_vibration_at_Γ_with_the_longitudinal_shift_in_cm⁻¹": 596}, "notes_on_the_results": {"notes": ["Electronic permittivity ε∞, with the ions held: 8.17 along a, 8.36 along b and 5.01 along c, with a mean of 7.18. Well below the gap and above the vibrations, the mean gives a refractive index of 2.679, and the birefringence is 0.653. In PBEsol, whose gaps are usually too narrow, the least direct gap is only 0.77 eV, so the index and the figures that follow from it may be too large. In our tests r²SCAN's ε∞ was 7% above measurement in GaAs, but 29% in Cu₂O, whose band edge has d states.", "Born charges in e, as means over directions, with their range over an element's sites: Ba +2.85, Dy +3.72 to +4.17, Cu +1.46, O −2.64 to −2.36.", "Static permittivity, with the ions free and the cell held: 20.9 along a, 22.5 along b and 19.9 along c, with a mean of 21.1. Of the 13.9 that the ions add to the mean, 1.69 comes from the vibration at 261 cm⁻¹ (kinetic energy 67% O, 20% Dy and 12% Cu), 1.55 from that at 200 cm⁻¹ (41% O, 36% Cu and 22% Dy) and 1.32 from that at 92 cm⁻¹ (70% Ba, 14% O and 11% Dy). The lowest vibration that adds 0.1 or more is at 91 cm⁻¹ (78% Ba and 14% Dy), and adds 1.28. The polar vibrations' mean frequency, weighted by what each adds and taken over inverse squares, is 156 cm⁻¹.", "Optical vibrations at Γ, without the longitudinal shift, run from 61 to 595 cm⁻¹, and number 105. The lowest one's kinetic energy is 61% Ba and 31% Dy, and the highest one's 100% O. With the field that a long polar wave brings, the highest frequency in any direction is 596 cm⁻¹."], "on_the_method": {"caveats": ["In PBEsol, whose gaps are usually too narrow, the least direct gap is only 0.77 eV, so the index and the figures that follow from it may be too large."]}}, "run_times": {"this_calculation": ["Our DFT code, PBEsol DFPT Γ-point phonons, permittivity and Born charges with their ground state (72 atoms, 48 k-points, 144-point k-mesh for the field's response in a reduced basis, spin-polarised): 17 h on 32 vCPUs (AMD EPYC)."]}}